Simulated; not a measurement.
{"formula": "GdPdAuSi2", "space_group": "I-4m2", "property": "Bader charges", "method": {"name": "r²SCAN, with Bader's analysis of the density", "program": "our DFT code", "known_error": "In our tests on over 100 crystals, our DFT code's and VASP's mean charges of an element differed by 0.01 e in the median, and by about 0.3 e at most, in perchlorates, where our DFT code's match a calculation with all the electrons."}, "notes": ["A Bader charge is not an oxidation state: in a salt it's usually smaller, and in an alloy it also counts how the atoms share the space.", "Our own script averages the atoms' charges, and gives any maximum of the density on a bond between two like atoms of a non-metal or metalloid to those atoms.", "Electrons between the atoms, as in an electride, count as an atom's unless the density has a maximum there.", "The values leave out spin–orbit coupling.", "The remaining notes are on the crystal's structure and ground state.", "r²SCAN can choose the wrong magnetic order in a metal."], "values": {"mean_charges_e": {"Gd": 1.65, "Pd": -0.69, "Au": -1.04, "Si": 0.04}, "mean_basin_volumes_Å3": {"Gd": 17.3, "Pd": 18.7, "Au": 21.6, "Si": 15.7}}, "structure": {"cell": {"a": 4.19, "c": 10.129}, "sites": [["Gd", "2a", 0, 0, 0], ["Pd", "2c", 0, 0.5, 0.25], ["Au", "2d", 0, 0.5, 0.75], ["Si", "4e", 0, 0, 0.386]], "relaxed_in": "r²SCAN", "starting_structure": "a calculated one from the Open Quantum Materials Database"}, "ground_state": {"method": "r²SCAN", "program": "our DFT code", "energy_above_hull_meV_per_atom": 0, "magnetic_order": "antiferromagnetic"}, "run_times": {"this_property": ["Our DFT code, r²SCAN single point with Bader charges (10 atoms, 576 k-points, spin-polarised): 3.0 min on 16 vCPUs (Intel Xeon)."]}}